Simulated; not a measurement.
{"formula": "Be2GeSiP4", "space_group": "I-4", "property": "point defect", "of": {"defect": "Ge on Si's site"}, "method": {"name": "r²SCAN supercell at one k-point, searched from several starting structures in PBEsol, corrected for its size, and set against HSE06's band edges", "program": "VASP 6.6.1, with our DFT code for the band edges and the permittivity, and pydefect 0.10.1 for the correction", "known_error": "This sort of defect wasn't checked systematically, but donors' levels deeper than 0.1 eV were 0.4 eV from measured ones on average, and anion vacancies' 0.6 eV; formation energies were 0.5 eV off for Schottky and Frenkel pairs, nearly all in halides, and a like calculation of neutral oxygen vacancies was 0.8 eV off."}, "notes": ["Charges from +2 to −2 were calculated, in a supercell of 48 atoms whose images lie 9.6 Å apart. There, at one mean-value k-point, away from Γ, VASP relaxed 14 defect structures with PBEsol, and then, with r²SCAN, the best at each charge that the defect held. A relaxation stops, often at its first step in the second functional, once it is predicted to gain under 4 meV more in the first or 8 meV in the second, and that gain is counted. One that runs out of steps may have up to 50 meV left. The size correction (after Kumagai and Oba) uses a static permittivity of 10.2 to 10.6 by axis.", "An electron that might trap itself beside it wasn't sought. Only the nearest neighbours are listed, so longer bonds may be left out."], "structure": {"cell": {"a": 5.152, "c": 10.293}, "sites": [["Be", "2a", 0, 0, 0], ["Be", "2c", 0, 0.5, 0.25], ["Ge", "2b", 0, 0, 0.5], ["Si", "2d", 0, 0.5, 0.75], ["P", "8g", 0.2306, 0.2437, 0.1274]], "relaxed_in": "r²SCAN", "starting_structure": "a calculated one from the Open Quantum Materials Database"}, "values": {"host_band_gap_eV": 1.58, "stable_charges": [0], "transition_levels": [], "formation_energy_with_fermi_level_at_valence_band_top_eV": {"0": 0.04}, "formation_energy_with_fermi_level_in_mid_gap_eV": 0.04, "growth_for_these_energies": {"favours_the_defect": "most", "chemical_potentials_from_elements_at_0_K_eV": {"Ge": -0.05, "Si": -0.5}, "in_equilibrium_with": ["solid BeGeP₂ from the Materials Project", "solid BeSiP₂ from the Materials Project"]}}, "ground_state": {"method": "r²SCAN", "program": "our DFT code", "energy_above_hull_meV_per_atom": 0, "magnetic_order": "none"}, "notes_on_the_results": {"notes": ["Aligned by the mean electrostatic potential, HSE06's valence-band top lies 0.31 eV below r²SCAN's, and its conduction-band bottom 0.16 eV above r²SCAN's, whose gap is 1.11 eV with the supercell's settings. Unless it is said below, a deep level stays put while those edges move, so its depth changes by that edge's shift.", "The defect is neutral at every Fermi level, with no level in the gap.", "At a charge of 0, it has 4 P at 2.32 Å, where Si had 4 P at 2.26 Å.", "The remaining notes are on the crystal's structure and ground state.", "At its size, the gap in r²SCAN is typically 20 to 40% too narrow, by our tests, and can be under half the real one."]}, "run_times": {"this_property": ["Our DFT code, r²SCAN single point (8 atoms, 75 k-points): 7 s on 4 vCPUs (AMD EPYC).", "Our DFT code, HSE06 single point with band energies (8 atoms, 128 k-points, bands at 2 k-points): 36 s on 16 vCPUs (AMD EPYC).", "Our DFT code, r²SCAN single point with band energies (8 atoms, 128 k-points, bands at 4 k-points): 7 s on 4 vCPUs (AMD EPYC).", "Our DFT code, r²SCAN DFPT Γ-point phonons, permittivity and Born charges with their ground state (8 atoms, 128 k-points, 432-point k-mesh for the density and further k-points of its own for the field's response): 24 s on 16 vCPUs (AMD EPYC).", "pydefect, finite-size charge corrections, 11 runs: 2 to 3 s each on 4 vCPUs (AMD EPYC), summing to 26 s.", "Its runs, timed or not, include those on the perfect crystal, and any on an element, but not those behind its hull of competing phases."]}}